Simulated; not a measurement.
{"material": "AlN with Ca on 16.7% of the cation sites and Ti on 16.7% of the cation sites, as a (0001) film at -1% biaxial strain", "series": ["AlN with 8 X on cation sites and 8 Ti on cation sites, in a cell of 48 formula units, as a film at -1% strain: the element X changes", "AlN with n Ca on cation sites and n Ti on cation sites, in a cell of 48 formula units, as a film at -1% strain: the number n changes", "AlN with 8 Ca on cation sites and 8 Ti on cation sites, in a cell of 48 formula units, as a film: the strain changes", "AlN with 8 Ca on cation sites and 8 X on cation sites, in a cell of 48 formula units, as a film at -1% strain: the element X changes"], "method": "Plane-wave PAW DFT in our DFT code, with static nuclei, in a neutral periodic cell of 48 formula units, Al32Ca8Ti8N48. Structures were searched with the learned potential PET-MAD, which also proposed the steps, and relaxed on r²SCAN+rVV10's forces at the k-point (¼, ¼, ¼). Values in r²SCAN, PBEsol and LDA are each relaxed again in that functional, on its own lattice, and HSE06's are single points on the r²SCAN+rVV10 structures. Energies, gaps and charges are taken on four k-points that include Γ, after a search for lower electronic states, which also tries spin in the main method, and in the others if the gap is narrow. A gap is between the last filled and the first empty level there, a defect's included. The smooth cutoff is centred at 570 eV, or 510 eV in HSE06. The film is a bulk cell with no surfaces, whose plane is held at this strain from the same composition's stress-free wurtzite phase (positive is tensile). Its height is free. The cations are in one fixed quasi-random arrangement. Coordinations are Hoppe's effective ones, with their weighted bond lengths. The dopants' and vacancies' sites aren't searched again in the reversed state, so it can differ in energy. Uniform reversal is a climbing elastic band on which the columns of atoms along c are held in step. The atoms are otherwise free. A barrier is its top over the starting state. That top wasn't tested for a second unstable direction, so a lower way may lie beside it. The polarisation is half the charge that a reversal moves along c, by Berry phases. Those phases, and the images' and the reversed state's energies, are at (¼, ¼, ¼). The steepest slope is the field along c at which the band's own path would run downhill throughout. Nothing is relaxed in a field, so it only estimates the intrinsic coercive field. Real films switch by nuclei and moving walls, at lower fields. The free path holds no atoms, and its barrier depends on the cell's size. It was searched with PET-MAD, on which its way between the saddles rests. The other methods have only the saddle that is highest in the main one.", "known_errors": ["The checks against measurements give mean differences, for r²SCAN+rVV10 unless another method is named. Our marks were set beforehand. A value's is in brackets, and changes between compositions or stresses have to be within 50% of their size, with 80% going the right way.", "The polarisation, against the remanent one of AlScN, AlBN, AlYN, AlGdN, GaScN and ZnMgO films: 7% off on 15 values (mark 10%); the changes are 37% off; 6 of 6 go the right way. This met our marks.", "The steepest slope of a uniform reversal's energy against its polarisation, in stress-free cells, against alloy films' coercive fields: 4.0 times as large on 9 values (mark 50%). This missed our marks. In clamped AlScN it's 6 times. Films switch by nuclei and moving walls.", "That slope's relative changes, against those of coercive fields: the changes are 39% off; 12 of 14 go the right way. This met our marks.", "Barriers have no measured values. Other dopants weren't checked, nor the effects of vacancies.", "VASP's r²SCAN+rVV10 differs by 1% on 6 barriers (of 228 meV per formula unit on average).", "In undoped crystals, on 24 barriers (of 409 meV per formula unit on average), the differences from the RPA are 3% for r²SCAN+rVV10, 4% for r²SCAN, 8% for PBEsol, 4% for LDA and 2% for HSE06.", "The free path is searched twice, the second time harder, and the lower sound one is kept. ", "Our DFT code warns that the Berry phases' mesh is coarse, but 2×2×4 k-points changed 7 polarisations by 0.2% at most.", "Another quasi-random arrangement of the dopants changed 12 uniform barriers by 4% on average, and 19 meV per formula unit at most."], "starting_state": {"r²SCAN+rVV10": {"a_A": 3.217, "c_A": 5.145, "c_over_a": 1.599, "mean_u": 0.3838, "least_and_most_buckling_of_a_column_A": [0.2, 0.75], "volume_per_cation_site_A3": 23.06, "by_element": {"Al": {"coordination": 3.9, "bond_A": 1.895, "bader_charge_e": 2.49}, "Ca": {"coordination": 4.0, "bond_A": 2.262, "bader_charge_e": 1.43}, "Ti": {"coordination": 3.9, "bond_A": 1.918, "bader_charge_e": 2.02}, "N": {"coordination": 3.5, "bond_A": 1.91, "bader_charge_e": -2.23}}, "mean_stress_in_the_plane_GPa": -3.2}, "gap_eV": {"r²SCAN+rVV10": 1.61, "HSE06": 2.48}}, "uniform_reversal": {"by the layered hexagonal structure": {"motion": "Each buckled layer flattens, and buckles the other way.", "barrier_meV_per_formula_unit": {"r²SCAN+rVV10": 404.0, "r²SCAN": 412.0, "PBEsol": 356.7, "LDA": 355.6, "HSE06": 405.3}, "polarisation_uC_per_cm2": {"r²SCAN+rVV10": 124.0, "r²SCAN": 123.8, "PBEsol": 123.1, "LDA": 124.7}, "steepest_slope_as_a_field_there_and_back_MV_per_cm": {"r²SCAN+rVV10": [35.7, 34.5], "r²SCAN": [35.7, 34.5], "PBEsol": [32.9, 31.5], "LDA": [33.4, 32.0]}, "reversed_state's_energy_meV_per_formula_unit": {"r²SCAN+rVV10": -5.6, "r²SCAN": -4.6, "PBEsol": -5.0, "LDA": -5.8}, "r²SCAN+rVV10": {"anions'_mean_travel_against_the_cations_A": 1.19, "effective_charge_of_an_anion_over_that_travel_e": -3.0, "images": {"charge_switched_uC_per_cm2": [0.0, 4.0, 13.1, 29.5, 55.2, 86.7, 121.0, 157.9, 191.7, 218.1, 234.6, 243.7, 247.9], "energy_meV_per_formula_unit": [0.0, 12.6, 58.2, 141.2, 257.1, 361.8, 403.5, 357.0, 245.2, 131.0, 50.7, 6.7, -5.6], "largest_force_left_eV_per_A": 0.04}}, "top": {"r²SCAN+rVV10": {"a_A": 3.217, "c_A": 4.595, "c_over_a": 1.428, "mean_u": 0.4979, "least_and_most_buckling_of_a_column_A": [-0.01, 0.05], "volume_per_cation_site_A3": 20.6, "by_element": {"Al": {"coordination": 3.4, "bond_A": 1.829, "bader_charge_e": 2.51}, "Ca": {"coordination": 4.5, "bond_A": 2.18, "bader_charge_e": 1.37}, "Ti": {"coordination": 3.7, "bond_A": 1.892, "bader_charge_e": 2.02}, "N": {"coordination": 3.2, "bond_A": 1.858, "bader_charge_e": -2.24}}, "mean_stress_in_the_plane_GPa": -31.5}, "gap_eV": {"r²SCAN+rVV10": 0.85, "HSE06": 1.61}}}}, "lowest_free_path_found": {"search": "PET-MAD relaxed 10 paths, towards 1 reversed state. The one that was kept, by its r²SCAN+rVV10 top, began as the route by the layered hexagonal structure, taken by single columns. It has 20 high summits in PET-MAD, of which r²SCAN+rVV10 refined 1.", "barrier_meV_per_formula_unit": {"r²SCAN+rVV10": 58.3, "r²SCAN": 54.4, "PBEsol": 58.3, "LDA": 60.9, "HSE06": 53.4}, "r²SCAN+rVV10": {"barrier_eV_per_cell": 2.8, "barrier_over_the_lowest_uniform_one": 0.14, "columns_at_the_top": {"under a fifth of the way": 12, "on their way": 1, "over four fifths of the way": 11}}, "top": {"r²SCAN+rVV10": {"a_A": 3.217, "c_A": 5.218, "c_over_a": 1.622, "mean_u": 0.4979, "least_and_most_buckling_of_a_column_A": [-0.76, 0.81], "volume_per_cation_site_A3": 23.39, "by_element": {"Al": {"coordination": 3.9, "bond_A": 1.887, "bader_charge_e": 2.49}, "Ca": {"coordination": 4.1, "bond_A": 2.287, "bader_charge_e": 1.44}, "Ti": {"coordination": 3.8, "bond_A": 1.914, "bader_charge_e": 2.02}, "N": {"coordination": 3.4, "bond_A": 1.901, "bader_charge_e": -2.24}}, "mean_stress_in_the_plane_GPa": -4.4}, "gap_eV": {"r²SCAN+rVV10": 1.76, "HSE06": 2.68}}}, "changes": {"from": "AlN with Ca on 16.7% of the cation sites and Ti on 16.7% of the cation sites, as a (0001) film at 0% biaxial strain", "the barrier to uniform reversal by the layered hexagonal structure, in meV per formula unit": {"r²SCAN+rVV10": 69.3, "r²SCAN": 68.3, "PBEsol": 67.1, "LDA": 69.7, "HSE06": 68.3, "methods_agree_on_the_sign": "yes"}, "the barrier on the lowest free path found, in meV per formula unit": {"r²SCAN+rVV10": 6.3, "r²SCAN": 4.5, "PBEsol": 8.4, "LDA": 9.6, "HSE06": 4.7, "methods_agree_on_the_sign": "yes"}, "the polarisation that reverses by the layered hexagonal structure, in μC/cm²": {"r²SCAN+rVV10": 5.2, "r²SCAN": 5.0, "PBEsol": 5.4, "LDA": 5.7, "methods_agree_on_the_sign": "yes"}}, "r²SCAN+rVV10_structure_at_the_top_by_the_layered_hexagonal_structure": {"cell_A": [[9.652, 0.0, 0.0], [0.0, 11.145, 0.0], [0.0, 0.0, 9.191]], "fractional_positions": {"Al": "0.0131 0.0185 0.9791; 0.1685 0.2555 0.9796; 0.0027 0.1643 0.2326; 0.9988 0.0049 0.4614; 0.1648 0.2540 0.4617; 0.0004 0.1722 0.7078; 0.1532 0.4227 0.7106; 0.9813 0.6777 0.2261; 0.1699 0.9198 0.2191; 0.9891 0.5031 0.4671; 0.9791 0.6670 0.7132; 0.1609 0.9143 0.7250; 0.3343 0.1581 0.2294; 0.4971 0.4071 0.2309; 0.4950 0.2489 0.4874; 0.3262 0.5073 0.9558; 0.5073 0.7240 0.9534; 0.5204 0.9113 0.2295; 0.5196 0.7397 0.4906; 0.5287 0.9018 0.7196; 0.8441 0.2486 0.9653; 0.6619 0.1713 0.2441; 0.6810 0.9999 0.4706; 0.8343 0.2461 0.4752; 0.6699 0.1653 0.7043; 0.8428 0.4079 0.7144; 0.6633 0.4759 0.9621; 0.8370 0.9299 0.2047; 0.6713 0.4920 0.4834; 0.8206 0.7613 0.4763; 0.6875 0.6551 0.7252; 0.8483 0.9282 0.7317", "Ca": "0.1680 0.4230 0.2201; 0.3589 0.9802 0.9721; 0.3503 0.9863 0.4746; 0.3128 0.1430 0.7181; 0.4948 0.4204 0.7203; 0.3261 0.7010 0.7205; 0.6624 0.0237 0.9705; 0.8011 0.7691 0.9655", "Ti": "0.9948 0.5025 0.9698; 0.1518 0.7521 0.9771; 0.1501 0.7513 0.4669; 0.4919 0.2544 0.9605; 0.3390 0.6743 0.2245; 0.3280 0.5063 0.4857; 0.8292 0.4077 0.2252; 0.6680 0.6558 0.2212", "N": "0.0054 0.0024 0.2241; 0.1671 0.2346 0.2259; 0.9994 0.1687 0.4663; 0.1541 0.4248 0.4695; 0.0155 0.0122 0.7142; 0.1452 0.2671 0.7125; 0.0071 0.1782 0.9724; 0.1669 0.4225 0.9631; 0.9723 0.5171 0.2094; 0.1526 0.7498 0.2213; 0.9797 0.6650 0.4616; 0.1467 0.9083 0.4565; 0.9915 0.5054 0.7239; 0.1213 0.7606 0.7198; 0.9920 0.6648 0.9750; 0.1519 0.9122 0.9861; 0.3455 0.9875 0.2235; 0.4961 0.2468 0.2214; 0.3302 0.1812 0.4609; 0.5008 0.4160 0.4689; 0.3442 0.9385 0.7223; 0.5069 0.2329 0.7285; 0.3263 0.1731 0.9852; 0.4840 0.4232 0.9793; 0.3595 0.5160 0.2388; 0.5094 0.7455 0.2296; 0.3358 0.6819 0.4622; 0.5433 0.8943 0.4603; 0.3054 0.5114 0.6966; 0.5372 0.7391 0.7141; 0.3289 0.6689 0.9842; 0.5420 0.8726 0.9858; 0.6744 0.0096 0.2335; 0.8356 0.2408 0.2289; 0.6647 0.1701 0.4685; 0.8358 0.4103 0.4638; 0.6779 0.0034 0.7061; 0.8335 0.2469 0.7107; 0.6698 0.2120 0.9786; 0.8350 0.4104 0.9748; 0.6627 0.4810 0.2291; 0.8223 0.7645 0.2260; 0.6753 0.6519 0.4533; 0.8438 0.9219 0.4750; 0.6940 0.4981 0.7145; 0.8275 0.7588 0.7050; 0.6512 0.6301 0.9900; 0.8567 0.9472 0.9595"}}, "run_times": ["one route's r²SCAN+rVV10 relaxations and elastic bands in our DFT code, with starts and steps from PET-MAD (96 atoms): 1,342 s on 8 vCPUs (AMD EPYC 9755).", "a search for paths with PET-MAD, and its r²SCAN+rVV10 saddles in our DFT code, 2 runs (96 atoms): 2,394 to 4,471 s each on 16 vCPUs (Intel Xeon 6975P-C).", "r²SCAN+rVV10 single points in our DFT code, with a search for lower electronic states and Bader charges (96 atoms): 587 s on 8 vCPUs (AMD EPYC 9755).", "the phases, bands and saddle relaxed again in r²SCAN, in our DFT code, with steps from PET-MAD (96 atoms): 417 s on 8 vCPUs (AMD EPYC 9755).", "r²SCAN single points in our DFT code, with a search for lower electronic states (96 atoms): 278 s on 8 vCPUs (AMD EPYC 9755).", "the phases, bands and saddle relaxed again in PBEsol, in our DFT code, with steps from PET-MAD (96 atoms): 796 s on 8 vCPUs (AMD EPYC 9755).", "PBEsol single points in our DFT code, with a search for lower electronic states (96 atoms): 254 s on 8 vCPUs (AMD EPYC 9755).", "the phases, bands and saddle relaxed again in LDA, in our DFT code, with steps from PET-MAD (96 atoms): 700 s on 8 vCPUs (AMD EPYC 9755).", "LDA single points in our DFT code, with a search for lower electronic states (96 atoms): 209 s on 8 vCPUs (AMD EPYC 9755).", "HSE06 single points in our DFT code, with a search for lower electronic states (96 atoms): 56 s on one H100.", "r²SCAN+rVV10 single points in our DFT code, with a search for lower electronic states and Berry phases (96 atoms): 467 s on 8 vCPUs (AMD EPYC 9755).", "r²SCAN single points in our DFT code, with a search for lower electronic states and Berry phases (96 atoms): 453 s on 8 vCPUs (AMD EPYC 9755).", "PBEsol single points in our DFT code, with a search for lower electronic states and Berry phases (96 atoms): 103 s on 8 vCPUs (AMD EPYC 9755).", "LDA single points in our DFT code, with a search for lower electronic states and Berry phases (96 atoms): 115 s on 8 vCPUs (AMD EPYC 9755)."]}